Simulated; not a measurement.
{"step": "CH2CH* → C2H2* + H*", "face": "β-Mo₂N(001)", "about": "Part of a network of reactions for the thermal atomic layer deposition of Mo2N on itself. The slab was cut from the crystal at rev-vdW-DF2's lattice (a = 4.244, c = 7.987 Å), and is 10.3 Å thick, with its lowest 67% of atoms held and Mo and N outermost. In rev-vdW-DF2 it had the lowest surface energy of 12 endings with the film's own formula, of 8 low-index faces that aren't polar, each in its smallest cell. In rev-vdW-DF2's tests of this slab with Cl, CO and an adatom, a finer k-mesh than the energies' moved an energy of adsorption by up to 0.03 eV (1.3%), a wider cell (where the site was the same) by 0.01 eV (0.4%), and more held layers by 0.01 eV (0.6%), where the percentages are of those energies' mean size. In rev-vdW-DF2 3.5% of the bulk crystal's phonon modes are imaginary, down to 125i cm⁻¹, so it may distort, though this slab didn't. By that functional's static energies this ending would take up more N wherever the film is stable, so a lone fragment here binds to a face that would probably be partly covered. Vibrations are taken on a rigid slab, so by the reduced mass the stretch of a bond to one of its N, other than H's, can be a quarter or more too low. The film is taken to be this form of the crystal, though it may grow in another, or be amorphous.", "method": "Plane-wave PAW DFT in our DFT code. rev-vdW-DF2 made the structures and vibrations, from starts that learned potentials proposed, and r²SCAN+rVV10, optB88-vdW and RPBE are single points on those structures. optB88-vdW is close kin to rev-vdW-DF2, so their agreement shows little, and RPBE has no dispersion, so it binds large fragments too weakly. A star marks what is adsorbed. Each fragment is alone in its cell on a clean face, where a film that grows is crowded and rough. Energies are electronic, with no zero-point energy unless they say so. The slab is Mo72N36, with its lowest 72 atoms held, in a cell of 1.08 nm² by 25 Å, with a dipole correction. Its k-mesh is 2×2 shifted for structures and 3×3 shifted for energies, which are extrapolated from a Gaussian smearing of 0.2 eV. Each energy had a search for lower electronic states. rev-vdW-DF2's also tested for a magnet, and the other methods have spin only where it found one. Wavenumbers are with the slab held still, so by the reduced mass the stretch of a bond to one of its atoms is too low, by up to about half where that atom is much the lighter. Reactants and products are each at their lowest found, and apart, from runs that aren't among those timed here. Atoms count as bonded within 1.22 times the sum of their covalent radii plus 0.1 Å, and hollows of different stacking aren't told apart.", "search": "The learned potential PET-MAD began 18 scans and 40 guesses with the bonds half made, and refined the lowest, which it also tried at 24 other places. Another learned potential climbed from 32 copies of the lowest tops. DFT tried 2 of the lowest paths, and a lower one may exist. Moves between sites and conformers are taken to be faster than the step. One calculator jumped between all these structures, which is the likely cause of any warning on its trajectory's energy.", "known_errors": ["Against 15 barriers of small molecules on Ru, Rh, Ir and NiAl, derived from measurements (three are those of functionals that match molecular beams, one of them RPBE), the mean absolute error was 0.41 eV (46% of the mean size) in rev-vdW-DF2, 0.50 (55%) in r²SCAN+rVV10, 0.35 (39%) in optB88-vdW and 0.16 (18%) in RPBE. On average rev-vdW-DF2 put the 7 from the gas 0.56 eV (77%) too low, the 5 splittings on the surface 0.29 eV (31%) too low and the 3 recombinations 0.28 eV (22%) too high. In rev-vdW-DF2, 29 differences between them of over 0.2 eV (0.87 on average) were 58% off, and 86% had the right sign. So rev-vdW-DF2 missed our pass mark (0.2 eV and 25%, with differences under 50% off and 85% right in sign). RPBE met it. Trends between faces are barely tested. No measured case had a halogen, a precursor or a large ligand, or was on Mo or a silicide.", "A random 162 steps were searched again on PET-MAD alone, about three times as hard and from another seed. In rev-vdW-DF2 its top was over 0.1 eV lower (about 14% of a typical barrier) in 24, and that much higher in 11. Only 10 of the lower ones were converged saddles that lead to the products, and those were at most 0.5 eV lower.", "As a test of the program alone, VASP made r²SCAN+rVV10 single points on the same structures for 1099 steps of smaller fragments without spin. Its barriers differed from our DFT code's by a mean 0.004 eV (0.6% of their mean size), and by at most 0.03."], "outcome": "The top is a saddle that was converged on DFT's forces, with a negative curvature along its mode. DFT relaxations from its two sides gave the structures before and after it. Those could stop at 0.05 eV/Å, so either may be a shelf and no true minimum.", "top_above_the_reactants_eV": {"rev-vdW-DF2": 0.36, "r²SCAN+rVV10": 0.38, "optB88-vdW": 0.36, "RPBE": 0.37, "range": "0.02 eV, 5% of their mean size (0.02 eV without RPBE)"}, "reaction_energy_eV": {"rev-vdW-DF2": -0.04, "r²SCAN+rVV10": 0.01, "optB88-vdW": 0.0, "RPBE": 0.02, "range": "0.06 eV, of values near zero (0.05 eV without RPBE)", "signs": "too near zero to tell"}, "rates": {"about": "By transition-state theory, at kT/h over the highest in free energy of the top and the two sides, with no tunnelling, diffusion or count of equivalent paths. Where two fragments meet, a constant is per site, and is to be multiplied by both coverages. The adsorbate's atoms vibrate harmonically on a rigid slab, with imaginary modes and those under 50 cm⁻¹ raised to that, which understates the entropy of what is loosely bound.", "°C": [200, 300, 400], "forward": {"rev-vdW-DF2_zero_point_change_to_the_top_eV": -0.09, "rev-vdW-DF2_prefactor_over_the_top_at_300_°C_per_s": "6.8e+12", "log10_rate_constant_per_s": {"rev-vdW-DF2": [9.8, 10.4, 10.8], "r²SCAN+rVV10": [9.6, 10.2, 10.7], "optB88-vdW": [9.8, 10.4, 10.8], "RPBE": [9.8, 10.4, 10.8], "range": [0.2, 0.2, 0.1], "range_without_RPBE": [0.2, 0.2, 0.1]}}, "backward": {"rev-vdW-DF2_zero_point_change_to_the_top_eV": 0.05, "rev-vdW-DF2_prefactor_over_the_top_at_300_°C_per_s": "6.7e+12", "log10_rate_constant_per_s": {"rev-vdW-DF2": [8.0, 8.8, 9.4], "r²SCAN+rVV10": [8.3, 9.1, 9.7], "optB88-vdW": [8.4, 9.1, 9.7], "RPBE": [8.6, 9.3, 9.8], "range": [0.6, 0.5, 0.4], "range_without_RPBE": [0.4, 0.3, 0.3]}}}, "in_rev-vdW-DF2": {"apart": {"CH2CH*": "C to 2 Mo (×2); H to 1 Mo", "C2H2*": "C to 2 Mo (×2)", "H*": "H to 4 Mo"}, "along_the_path": {"before": {"eV_against_the_top_on_the_structures_mesh": -0.36, "parting_C3–H5_Å": 1.16, "bonded": "C to 2 Mo (×2); H to 1 Mo"}, "top": {"eV_against_the_top_on_the_structures_mesh": 0.0, "parting_C3–H5_Å": 1.77, "bonded": "C to 2 Mo (×2); H to 1 Mo"}, "after": {"eV_against_the_top_on_the_structures_mesh": -0.38, "parting_C3–H5_Å": 3.99, "bonded": "C to 2 Mo (×2); H to 4 Mo"}}, "at_the_top": {"bonds_to_the_slab_Å": {"C1–Mo(s)": [2.16, 2.2], "C3–Mo(s)": [2.18, 2.35], "H5–Mo(s)": [1.75]}, "own_bonds_Å": {"C1–H2": 1.1, "C1–C3": 1.42, "C3–H4": 1.11}, "bader_charge_e": -1.07, "bader_charges_e": {"C1": -0.52, "H2": 0.04, "C3": -0.41, "H4": 0.03, "H5": -0.22}, "work_function_eV": {"clean": 4.15, "with_it": 4.16}, "d_band_centre_of_the_bonded_atoms_when_clean_eV": -0.3, "largest_move_of_a_slab_atom_Å": 0.16, "wavenumbers_cm-1": "572i 221 236 362 385 435 527 713 812 955 1109 1188 1704 2883 2932", "structure_Å": "C1 0.00 0.00 1.28; H2 -0.62 0.00 2.19; C3 1.41 -0.16 1.29; H4 1.91 -0.46 2.23; H5 2.34 1.33 1.48; Mo(s) -0.64 -1.44 -0.26; Mo(s) -0.67 1.41 -0.21; Mo(s) 2.27 1.38 -0.26; Mo(s) 2.25 -1.47 -0.24"}}, "run_times": ["a search for a fragment's poses with the learned potential PET-MAD (113 atoms): 246 s on 16 vCPUs (AMD EPYC).", "a search for a step's saddles with the learned potential PET-MAD (113 atoms): 1,348 s on 16 vCPUs (AMD EPYC).", "rev-vdW-DF2 search for a saddle and its ends in our DFT code, with the learned potential PET-MAD choosing the steps (113 atoms): 1,316 s on 16 vCPUs (AMD EPYC).", "rev-vdW-DF2 relaxation of a slab in our DFT code (108 atoms): 56 s on 16 vCPUs (AMD EPYC).", "rev-vdW-DF2 single point on a slab in our DFT code, with a search for lower electronic states, 3 runs (108 to 113 atoms): 35 to 473 s each on 16 vCPUs (AMD EPYC, Intel Xeon).", "r²SCAN+rVV10 single point on a slab in our DFT code, with a search for lower electronic states, 2 runs (108 to 113 atoms): 210 to 332 s each on 16 vCPUs (AMD EPYC, Intel Xeon).", "optB88-vdW single point on a slab in our DFT code, with a search for lower electronic states, 2 runs (108 to 113 atoms): 90 to 247 s each on 16 vCPUs (AMD EPYC, Intel Xeon).", "RPBE single point on a slab in our DFT code, with a search for lower electronic states, 2 runs (108 to 113 atoms): 141 to 180 s each on 16 vCPUs (Intel Xeon).", "searches for saddles and their ends with a learned potential, and not DFT (113 atoms): 21 s on one shared H100.", "rev-vdW-DF2 force constants of an adsorbate by finite differences in our DFT code (113 atoms): 915 s on 16 vCPUs (AMD EPYC)."]}